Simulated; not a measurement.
{"material": "amorphous Al₀.₅B₀.₅O₀.₃₃N₀.₇₈ on Si", "family": "amorphous insulators on silicon, germanium and other cubic channels", "design": {"channel": "Si", "host": "Al", "guest": "B", "share": 0.5, "nitrogen": 0.7}, "what": "one cell of amorphous Al₀.₅B₀.₅O₀.₃₃N₀.₇₈", "formula": "Al33B33N52O21", "method": "Quenched from the melt with the learned potential PET-MAD, which also gave the vibrations, and relaxed with its cell in r²SCAN (our DFT code). The gap with vibrations is from one snapshot, so its difference from the gap at rest is noisy. A gap is at Γ. It passes over one filled level for every 20 anions, and up to as many empty ones that are spread over fewer than ten atoms. The optical permittivity is from r²SCAN in VASP.", "check_against_measurements": {"summary": "This method failed its check, against internal photoemission from one group on 12 channels and photoemission from seven groups on silicon. Between channels, a change in the insulator's conduction edge over the channel's valence edge was 0.68 eV off (root mean square), where 0.5 was allowed and predicting no change gives 0.70. A change of insulator was 0.69 eV off for electrons, against 0.64, and 0.87 for holes, against 0.92. Without silica, both were about twice as far off as predicting no change. Against internal photoemission, the conduction edges of insulators other than silica lay 0.5 eV too low on silicon, on average, and 0.5 eV too high on germanium. Barriers for holes were 0.7 eV too high on average, and Al₂O₃'s and HfO₂'s on silicon 0.9 to 2.3 eV too high. Nine of the alloy channels weren't compared, SiGe among them. The channel's gap, which the barrier for electrons subtracts, is unchecked, as are the density, the permittivity and the bonds.", "properties": {}}, "caveats": ["By our own rule, a cell is partly crystallised if its cations' strongest Bragg peak is over half a perfect crystal's. Glassy ones have 0.15 to 0.4 of it, and some lie between.", "The hybrid's gaps of these glasses can miss those of real films by about 2 eV either way. Silica's is 9.9 eV against a measured 8.9 (Afanas'ev and Stesmans, 2000)."], "quench_ps": 14.7, "partly_crystallised": false, "density_g_cm3": 2.552, "optical_permittivity_zz": 3.462, "gap_ev": {"r2scan": 3.468, "hse06": 4.345, "dielectric_dependent_pbe0": 5.41, "dielectric_dependent_pbe0_with_vibrations": 5.169}, "cations": {"Al": {"anions_around": 4.242, "median_bond_angstrom": 1.879}, "B": {"anions_around": 2.939, "median_bond_angstrom": 1.446}}, "largest_force_left_ev_angstrom": 0.029, "structure_from_learned_potential": {"lattice_angstrom": [[11.474, 0.0, 0.0], [0.0, 11.474, 0.0], [0.0, 0.0, 11.474]], "sites_fractional": [["O", 0.5978, 0.788, 0.3679], ["Al", 0.4703, 0.2098, 0.7822], ["O", 0.5799, 0.0908, 0.5717], ["O", 0.6636, 0.6032, 0.9218], ["N", 0.5066, 0.2232, 0.3794], ["Al", 0.4103, 0.6044, 0.5622], ["B", 0.5669, 0.5764, 0.7057], ["Al", 0.7995, 0.6921, 0.902], ["Al", 0.4373, 0.2539, 0.2285], ["N", 0.911, 0.6472, 0.0185], ["B", 0.5381, 0.0002, 0.6467], ["B", 0.7573, 0.6595, 0.6721], ["N", 0.6196, 0.9743, 0.0443], ["Al", 0.9466, 0.5487, 0.7614], ["O", 0.1329, 0.7986, 0.7068], ["N", 0.5044, 0.678, 0.6737], ["N", 0.9632, 0.1377, 0.139], ["N", 0.7683, 0.9714, 0.4425], ["Al", 0.8885, 0.7415, 0.1572], ["N", 0.1198, 0.59, 0.0759], ["B", 0.8951, 0.1501, 0.0334], ["Al", 0.229, 0.433, 0.3178], ["Al", 0.8908, 0.4768, 0.0303], ["B", 0.7975, 0.0123, 0.3255], ["O", 0.2179, 0.4014, 0.4802], ["N", 0.5197, 0.473, 0.763], ["B", 0.2874, 0.9175, 0.4823], ["O", 0.3868, 0.3994, 0.296], ["N", 0.7242, 0.1005, 0.2813], ["Al", 0.1837, 0.6543, 0.7239], ["B", 0.3666, 0.4137, 0.0264], ["B", 0.2698, 0.278, 0.0463], ["N", 0.7453, 0.8437, 0.9219], ["N", 0.5631, 0.1902, 0.9231], ["N", 0.1509, 0.3035, 0.2679], ["Al", 0.2404, 0.6709, 0.4217], ["N", 0.9087, 0.2793, 0.7558], ["N", 0.0485, 0.0291, 0.4873], ["B", 0.9953, 0.1149, 0.5707], ["N", 0.5503, 0.2799, 0.6674], ["O", 0.7638, 0.8316, 0.1311], ["B", 0.8069, 0.923, 0.8499], ["N", 0.4439, 0.4889, 0.9657], ["Al", 0.0654, 0.2651, 0.1403], ["B", 0.9155, 0.4997, 0.5359], ["N", 0.2789, 0.1995, 0.6804], ["B", 0.2281, 0.4697, 0.579], ["O", 0.0831, 0.5844, 0.8077], ["N", 0.4018, 0.2914, 0.0614], ["Al", 0.2466, 0.0506, 0.1491], ["Al", 0.38, 0.116, 0.3958], ["N", 0.2173, 0.1598, 0.4292], ["O", 0.923, 0.759, 0.4019], ["N", 0.4774, 0.0386, 0.7576], ["N", 0.6898, 0.5457, 0.6753], ["N", 0.1784, 0.5873, 0.2972], ["B", 0.9867, 0.0513, 0.2282], ["O", 0.5868, 0.6081, 0.161], ["Al", 0.0784, 0.87, 0.8377], ["N", 0.8482, 0.6763, 0.7497], ["B", 0.8739, 0.6575, 0.3783], ["N", 0.3185, 0.1515, 0.2488], ["Al", 0.6902, 0.4735, 0.8296], ["N", 0.2429, 0.4025, 0.0461], ["Al", 0.2895, 0.0435, 0.725], ["B", 0.4988, 0.2137, 0.0293], ["B", 0.9662, 0.3162, 0.6524], ["B", 0.5165, 0.027, 0.0971], ["N", 0.0267, 0.2366, 0.5762], ["O", 0.7768, 0.4474, 0.1258], ["Al", 0.4476, 0.8272, 0.3702], ["N", 0.7744, 0.1793, 0.0181], ["N", 0.6983, 0.7237, 0.5745], ["O", 0.2232, 0.4037, 0.6806], ["Al", 0.1163, 0.1136, 0.9218], ["Al", 0.526, 0.6506, 0.3029], ["O", 0.8265, 0.6409, 0.2652], ["N", 0.4331, 0.7384, 0.9878], ["Al", 0.1125, 0.8845, 0.576], ["B", 0.2904, 0.3122, 0.7331], ["N", 0.9161, 0.0626, 0.6507], ["B", 0.1217, 0.8156, 0.0892], ["N", 0.0259, 0.393, 0.0554], ["B", 0.5128, 0.3969, 0.6531], ["O", 0.2588, 0.9545, 0.5957], ["B", 0.0382, 0.6665, 0.0053], ["B", 0.1243, 0.0758, 0.3989], ["Al", 0.538, 0.6118, 0.0145], ["Al", 0.1369, 0.8726, 0.2832], ["Al", 0.503, 0.3921, 0.4071], ["N", 0.5342, 0.1499, 0.133], ["O", 0.745, 0.0324, 0.8232], ["N", 0.1127, 0.0378, 0.2741], ["N", 0.4694, 0.453, 0.552], ["B", 0.9248, 0.9435, 0.6785], ["N", 0.4035, 0.6763, 0.4206], ["O", 0.3033, 0.6733, 0.8175], ["N", 0.9105, 0.9728, 0.2845], ["N", 0.219, 0.8861, 0.1334], ["N", 0.195, 0.1769, 0.044], ["N", 0.0854, 0.7841, 0.9756], ["Al", 0.6518, 0.1391, 0.4142], ["Al", 0.8759, 0.1266, 0.7871], ["O", 0.9606, 0.1268, 0.9278], ["Al", 0.5963, 0.0281, 0.8808], ["B", 0.1282, 0.4624, 0.0532], ["B", 0.6929, 0.2327, 0.9352], ["Al", 0.7102, 0.5312, 0.2273], ["B", 0.5816, 0.7658, 0.6288], ["N", 0.8526, 0.5606, 0.4597], ["N", 0.059, 0.7583, 0.1945], ["B", 0.6142, 0.2125, 0.5915], ["N", 0.8585, 0.4676, 0.8679], ["B", 0.3657, 0.705, 0.9003], ["N", 0.9611, 0.4458, 0.6267], ["N", 0.6171, 0.5165, 0.3653], ["O", 0.4333, 0.7754, 0.2259], ["N", 0.3841, 0.9596, 0.42], ["O", 0.4069, 0.984, 0.092], ["O", 0.7001, 0.2433, 0.5176], ["N", 0.2406, 0.5952, 0.5789], ["N", 0.5688, 0.8872, 0.6076], ["B", 0.2215, 0.2113, 0.3075], ["N", 0.9208, 0.9129, 0.8017], ["Al", 0.6755, 0.8563, 0.4834], ["Al", 0.6912, 0.564, 0.504], ["Al", 0.3704, 0.8312, 0.1026], ["N", 0.1945, 0.8322, 0.4366], ["Al", 0.9189, 0.9143, 0.4416], ["N", 0.722, 0.3166, 0.8558], ["B", 0.708, 0.878, 0.0384], ["B", 0.1244, 0.6356, 0.1942], ["N", 0.3699, 0.3331, 0.8247], ["O", 0.9559, 0.8633, 0.5928], ["N", 0.1728, 0.0045, 0.8292], ["Al", 0.1833, 0.2556, 0.555], ["B", 0.4381, 0.4376, 0.852], ["Al", 0.6923, 0.1147, 0.1349], ["B", 0.8409, 0.3507, 0.8299]]}, "structure_after_r2scan": {"lattice_angstrom": [[11.361, 0.152, -0.138], [0.152, 11.437, -0.065], [-0.138, -0.065, 11.582]], "sites_fractional": [["O", 0.5945, 0.7843, 0.366], ["Al", 0.4663, 0.2106, 0.7805], ["O", 0.5765, 0.0879, 0.5738], ["O", 0.6631, 0.6053, 0.9221], ["N", 0.5091, 0.2206, 0.3813], ["Al", 0.4102, 0.6032, 0.5619], ["B", 0.5684, 0.5756, 0.703], ["Al", 0.7974, 0.694, 0.9018], ["Al", 0.4372, 0.2526, 0.2305], ["N", 0.9094, 0.6481, 0.0192], ["B", 0.537, 0.9989, 0.6472], ["B", 0.7578, 0.6571, 0.6718], ["N", 0.6204, 0.9768, 0.042], ["Al", 0.947, 0.5478, 0.7648], ["O", 0.1344, 0.7993, 0.7053], ["N", 0.505, 0.679, 0.6715], ["N", 0.9658, 0.1367, 0.1386], ["N", 0.7618, 0.9712, 0.4344], ["Al", 0.8877, 0.7392, 0.16], ["N", 0.1197, 0.5921, 0.0762], ["B", 0.8954, 0.1479, 0.0334], ["Al", 0.2275, 0.4324, 0.3163], ["Al", 0.8876, 0.4789, 0.0305], ["B", 0.7973, 0.0142, 0.3208], ["O", 0.2173, 0.4024, 0.4752], ["N", 0.522, 0.475, 0.7636], ["B", 0.2873, 0.9178, 0.4839], ["O", 0.387, 0.3992, 0.2958], ["N", 0.7287, 0.1099, 0.2805], ["Al", 0.1842, 0.6537, 0.7227], ["B", 0.3651, 0.416, 0.0228], ["B", 0.2705, 0.2802, 0.0484], ["N", 0.7508, 0.8493, 0.9212], ["N", 0.5618, 0.1936, 0.9232], ["N", 0.1486, 0.3034, 0.2691], ["Al", 0.2381, 0.6707, 0.421], ["N", 0.9161, 0.2778, 0.76], ["N", 0.0479, 0.03, 0.4867], ["B", 0.9933, 0.1157, 0.5701], ["N", 0.5488, 0.2772, 0.6692], ["O", 0.7622, 0.8303, 0.13], ["B", 0.809, 0.9258, 0.8468], ["N", 0.4428, 0.4908, 0.9653], ["Al", 0.066, 0.2661, 0.1389], ["B", 0.9187, 0.4984, 0.5376], ["N", 0.2803, 0.1972, 0.6852], ["B", 0.2265, 0.4698, 0.5738], ["O", 0.0863, 0.5845, 0.8053], ["N", 0.4025, 0.2942, 0.0606], ["Al", 0.2475, 0.0532, 0.1527], ["Al", 0.3831, 0.1158, 0.3987], ["N", 0.2174, 0.1613, 0.4322], ["O", 0.9226, 0.7586, 0.3987], ["N", 0.4778, 0.037, 0.7587], ["N", 0.6923, 0.5429, 0.6747], ["N", 0.1754, 0.5874, 0.2971], ["B", 0.9875, 0.0531, 0.2295], ["O", 0.5841, 0.6047, 0.1634], ["Al", 0.0796, 0.8692, 0.8366], ["N", 0.8467, 0.6783, 0.7517], ["B", 0.8758, 0.6555, 0.3776], ["N", 0.3192, 0.1527, 0.2531], ["Al", 0.6912, 0.4733, 0.829], ["N", 0.2418, 0.4052, 0.0456], ["Al", 0.2923, 0.0406, 0.7283], ["B", 0.4998, 0.215, 0.0294], ["B", 0.9667, 0.3153, 0.6564], ["B", 0.5179, 0.0277, 0.0988], ["N", 0.0256, 0.2367, 0.5772], ["O", 0.7741, 0.4466, 0.1221], ["Al", 0.4423, 0.8227, 0.3699], ["N", 0.7738, 0.1782, 0.0196], ["N", 0.6981, 0.7203, 0.572], ["O", 0.2158, 0.398, 0.6705], ["Al", 0.1179, 0.1126, 0.923], ["Al", 0.5217, 0.6444, 0.3032], ["O", 0.8281, 0.6361, 0.2649], ["N", 0.4344, 0.7428, 0.9878], ["Al", 0.1136, 0.8853, 0.5759], ["B", 0.2884, 0.3131, 0.7329], ["N", 0.9134, 0.065, 0.6479], ["B", 0.119, 0.8193, 0.0876], ["N", 0.0247, 0.3955, 0.0573], ["B", 0.5142, 0.3956, 0.6541], ["O", 0.2607, 0.9535, 0.5974], ["B", 0.0358, 0.6692, 0.0063], ["B", 0.1243, 0.0779, 0.4022], ["Al", 0.5389, 0.6114, 0.0158], ["Al", 0.1364, 0.8764, 0.2823], ["Al", 0.5054, 0.3893, 0.408], ["N", 0.5339, 0.1512, 0.1329], ["O", 0.7446, 0.0356, 0.8204], ["N", 0.1145, 0.0423, 0.2776], ["N", 0.4721, 0.4512, 0.5519], ["B", 0.9232, 0.9456, 0.6741], ["N", 0.4025, 0.6727, 0.4214], ["O", 0.3073, 0.6729, 0.815], ["N", 0.9126, 0.9735, 0.2836], ["N", 0.2151, 0.8912, 0.1313], ["N", 0.1965, 0.1793, 0.0445], ["N", 0.0827, 0.7856, 0.9749], ["Al", 0.6575, 0.1341, 0.4167], ["Al", 0.8761, 0.1266, 0.7861], ["O", 0.9602, 0.1238, 0.9293], ["Al", 0.5981, 0.0304, 0.8809], ["B", 0.1262, 0.4643, 0.054], ["B", 0.6933, 0.2323, 0.9342], ["Al", 0.7109, 0.5271, 0.2287], ["B", 0.5807, 0.7645, 0.6258], ["N", 0.857, 0.5611, 0.4602], ["N", 0.0594, 0.7623, 0.1922], ["B", 0.6131, 0.2075, 0.5945], ["N", 0.8604, 0.4673, 0.8686], ["B", 0.3675, 0.7082, 0.8991], ["N", 0.9587, 0.4446, 0.6316], ["N", 0.6193, 0.511, 0.3658], ["O", 0.4218, 0.767, 0.228], ["N", 0.3816, 0.9583, 0.4208], ["O", 0.4093, 0.9827, 0.1026], ["O", 0.7019, 0.2355, 0.5256], ["N", 0.2394, 0.5948, 0.5781], ["N", 0.5679, 0.886, 0.6052], ["B", 0.2196, 0.2102, 0.311], ["N", 0.9213, 0.9138, 0.7958], ["Al", 0.6739, 0.8538, 0.481], ["Al", 0.6931, 0.561, 0.5043], ["Al", 0.3688, 0.8313, 0.1039], ["N", 0.1939, 0.8334, 0.4363], ["Al", 0.9183, 0.9147, 0.4389], ["N", 0.7265, 0.3143, 0.8571], ["B", 0.7103, 0.8802, 0.0359], ["B", 0.1245, 0.6376, 0.1933], ["N", 0.3688, 0.3403, 0.8223], ["O", 0.9553, 0.8646, 0.5884], ["N", 0.1764, 0.0022, 0.8311], ["Al", 0.1826, 0.2582, 0.5578], ["B", 0.4383, 0.4425, 0.8506], ["Al", 0.6947, 0.1156, 0.1347], ["B", 0.8455, 0.3489, 0.8327]]}, "run_times": ["r²SCAN and HSE06 on the channel's crystal in our DFT code (8 atoms): 26 s on 16 vCPUs (Intel Xeon).", "melt, quench and vibrations of the glass with PET-MAD, 6 runs (139 atoms): 1,760 to 4,435 s each on 4 vCPUs (AMD EPYC, Intel Xeon).", "r²SCAN relaxation of the glass in our DFT code, 6 runs (139 atoms): 171 to 433 s each on 16 vCPUs (AMD EPYC, Intel Xeon).", "levels of the glass in our DFT code, once with HSE06 and twice with dielectric-dependent PBE0, 6 runs (139 atoms): 123 to 656 s each on 16 vCPUs (AMD EPYC, Intel Xeon).", "melt and quench of the insulator on the channel with PET-MAD, 10 runs (264 atoms): 1,373 to 1,702 s each on 16 vCPUs (AMD EPYC, Intel Xeon).", "r²SCAN relaxation of the stack in our DFT code, 10 runs (264 atoms): 94 to 337 s each on 16 vCPUs (AMD EPYC, Intel Xeon)."]}